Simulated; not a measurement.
{"series": "Ga on Ta's site in different crystals", "what_changes": "the host, in order of its band gap", "about": "These values are gathered from the members' own records, and the series may have further members that aren't given here. A pair of members is compared in the methods that have both. The methods disagree on it if two put it in opposite orders, each by more than any stated margin, and it's otherwise too close to tell if one is within that margin. Signs are counted likewise. A percentage is null where the mean size is within the margin. Agreement between methods doesn't show that they're right.", "quantities": [{"quantity": "the donor level, at which it stops being positive, in eV below the conduction-band bottom", "methods_and_checks": ["Each member is one guest atom in a supercell at one k-point, corrected for the cell's size, and usually by a larger cell in r²SCAN, which in narrow gaps has four. With VASP its structures were searched for in PBEsol and relaxed in r²SCAN, with rVV10 where that is named. The hybrids HSE06 and DD-RSH-CAM, in our DFT code, start mainly from those and from each other's, and r²SCAN's levels are set against HSE06's band edges, so the three aren't independent. Spin–orbit coupling is left out. Where an element has several sites, members may be on different ones. A value that isn't settled is left out, and the members' own records have further doubts. On 104 measured levels r²SCAN was 14% of the gap off on average, which passed our mark. It missed on 3d metals on a site and in Ge. On 105 measured levels HSE06 was 13% of the gap off on average, which passed our mark. It missed on 3d metals on a site, on interstitials and in Ge. On 98 measured levels DD-RSH-CAM was 16% of the gap off on average, which passed our mark. It missed on 3d metals on a site, on interstitials, in Ge, on single acceptors, on interstitial hydrogen and on 3d metals. The tests of the method as it's run here weren't blind: the calculation, and our rules for which values count, were refined after results on those cases had been seen, though nothing was fitted to them. In earlier blind tests against measurement, all three passed our mark on hydrogen and missed it on single donors, and r²SCAN passed it on 3d metals and missed it on single acceptors. A level in the gap is never negative, so the tally of signs says nothing here."], "members": [{"member": "SrBi2Ta2O9 (Cmc2_1)", "note": "It is (+1/−2) in DD-RSH-CAM. It isn't settled in r²SCAN."}, {"member": "Ta2O5 (C2/c)", "note": "None is counted, though there may be one, in each method."}, {"member": "LiTaO3 (R3c)", "note": "It is (+2/−2) in each method. It was also given starting structures that our other runs suggested, which other members may have lacked.", "r²SCAN": 4.08, "HSE06": 3.91, "DD-RSH-CAM": 4.19}]}, {"quantity": "the acceptor level, at which it turns negative, in eV above the valence-band top", "methods_and_checks": ["Each member is one guest atom in a supercell at one k-point, corrected for the cell's size, and usually by a larger cell in r²SCAN, which in narrow gaps has four. With VASP its structures were searched for in PBEsol and relaxed in r²SCAN, with rVV10 where that is named. The hybrids HSE06 and DD-RSH-CAM, in our DFT code, start mainly from those and from each other's, and r²SCAN's levels are set against HSE06's band edges, so the three aren't independent. Spin–orbit coupling is left out. Where an element has several sites, members may be on different ones. A value that isn't settled is left out, and the members' own records have further doubts. On 104 measured levels r²SCAN was 14% of the gap off on average, which passed our mark. It missed on 3d metals on a site and in Ge. On 105 measured levels HSE06 was 13% of the gap off on average, which passed our mark. It missed on 3d metals on a site, on interstitials and in Ge. On 98 measured levels DD-RSH-CAM was 16% of the gap off on average, which passed our mark. It missed on 3d metals on a site, on interstitials, in Ge, on single acceptors, on interstitial hydrogen and on 3d metals. The tests of the method as it's run here weren't blind: the calculation, and our rules for which values count, were refined after results on those cases had been seen, though nothing was fitted to them. In earlier blind tests against measurement, all three passed our mark on hydrogen and missed it on single donors, and r²SCAN passed it on 3d metals and missed it on single acceptors. A level in the gap is never negative, so the tally of signs says nothing here."], "members": [{"member": "SrBi2Ta2O9 (Cmc2_1)", "note": "It is (0/−2) in HSE06. It is (+1/−2) in DD-RSH-CAM. It isn't settled in r²SCAN.", "HSE06": 1.05}, {"member": "Ta2O5 (C2/c)", "r²SCAN": 0.85, "HSE06": 1.15, "DD-RSH-CAM": 1.58}, {"member": "LiTaO3 (R3c)", "note": "It is (+2/−2) in each method. It was also given starting structures that our other runs suggested, which other members may have lacked.", "r²SCAN": 1.35, "HSE06": 1.52, "DD-RSH-CAM": 2.35}]}, {"quantity": "formation energy from the elements at 0 K, with the Fermi level in mid-gap, in eV", "methods_and_checks": ["The guest comes from its element at 0 K, and any atom that it replaces returns to its own, so no compound limits their chemical potentials. The Fermi level is in the middle of HSE06's gap, and each method has its own lowest charge there. The elements have r²SCAN's structures and magnetic orders in each method, but for weak moments and moves worth under 0.05 eV, and any change that r²SCAN found in a larger supercell is added in each. Unless it's noted otherwise, the r²SCAN and rev-vdW-DF2 values are VASP's, shifted by our DFT code's difference from it on single points in r²SCAN. The HSE06 value comes from the same code and supercells as its levels, with no dispersion forces. The rev-vdW-DF2 value comes from single points in VASP on r²SCAN's structures and spins, at each charge within 0.5 eV of the lowest in r²SCAN. HSE06's and rev-vdW-DF2's formation energies haven't been checked against measurements."], "members": [{"member": "SrBi2Ta2O9 (Cmc2_1)", "note": "HSE06's value rests on elemental Ta, and a hybrid is poorly suited to a metal with partly filled d bands.", "r²SCAN": 6.13, "HSE06": 6.14, "rev-vdW-DF2": 5.86}, {"member": "Ta2O5 (C2/c)", "note": "HSE06's value rests on elemental Ta, and a hybrid is poorly suited to a metal with partly filled d bands.", "r²SCAN": 5.82, "HSE06": 5.9, "rev-vdW-DF2": 5.58}, {"member": "LiTaO3 (R3c)", "note": "HSE06's value rests on elemental Ta, and a hybrid is poorly suited to a metal with partly filled d bands. It was also given starting structures that our other runs suggested, which other members may have lacked.", "r²SCAN": 5.83, "HSE06": 5.93, "rev-vdW-DF2": 5.56}], "agreement": {"margin": 0.1, "all methods": {"on_each_member's_sign": {"agree": 3, "disagree": 0}, "on_each_pair's_order": {"agree": 2, "disagree": 0, "too_close_to_tell": 1}}, "HSE06 against r²SCAN": {"on_each_member's_sign": {"agree": 3, "disagree": 0}, "on_each_pair's_order": {"agree": 2, "disagree": 0, "too_close_to_tell": 1}, "mean_difference": 0.0633, "mean_absolute_difference_as_percent_of_the_mean_size": 1.1, "mean_absolute_difference_in_changes_between_members_as_percent_of_their_mean_size": 29.0}, "rev-vdW-DF2 against r²SCAN": {"on_each_member's_sign": {"agree": 3, "disagree": 0}, "on_each_pair's_order": {"agree": 2, "disagree": 0, "too_close_to_tell": 1}, "mean_difference": -0.26, "mean_absolute_difference_as_percent_of_the_mean_size": 4.4, "mean_absolute_difference_in_changes_between_members_as_percent_of_their_mean_size": 9.7}}}]}